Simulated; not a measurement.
{"material": "amorphous SiO₂/largely crystalline HfO₂ with an oxide layer of 75% Sn and 25% Lu", "family": "dipole layers between amorphous silica and largely crystalline hafnia", "design": {"dopant": "Lu", "codopant": "Sn", "share": 75}, "added_cations_1e14_per_cm2": {"Lu": 1.81, "Sn": 5.44}, "method": "Learned potentials made this structure. NEP89 quenched the two films, and PET-MAD relaxed them, and then, with every mass set to 25 u, melted the middle of the stack at 5000 K, held it at 3200 K for 4.5 ps, cooled it to 1400 K in 9 ps and then to 100 K, and relaxed it. r²SCAN at 500 eV (PAW, Γ point, dipole correction) then relaxed it for up to 12 steps, towards 0.12 eV/Å. Atoms tagged 0 stayed where the potentials put them, and those tagged 2 moved as one body. The undoped stacks' and crystalline oxides' values were calculated beforehand in the DFT code, with the same PAW files. A threshold shift is the vacuum step of a blank, which is the same stack with a layer of HfO₂, less this stack's.", "check_against_measurements": "This method missed its check: for six elements, differences between mean shifts were 0.32 V off, where 0.25 was allowed and predicting no change gives 0.44. That supports a large change's direction, and not its size. The other quantities are unchecked. No measured shift was compared for Lu. No measured shift was compared for Sn.", "limits": "There is no silicon channel, gate metal or fixed charge, and the layer was put at the interface by hand. The potentials have no explicit long-range electrostatics. PET-MAD's energies favour large dipoles more than r²SCAN's do, so it probably exaggerates differences between layers. The slab's free faces can set its gap. The melt's height is fixed by an assumed volume for each oxide, which the added thickness mostly repeats.", "note": "This is one small glass. Its step scatters from glass to glass by 0.6 to 1.2 V, depending on the layer, so only the mean of many is a prediction. A state's shares are as the DFT code divides it among the atoms, and another division would give other shares.", "zero_of_the_shifts": "The blank only adds HfO₂ to HfO₂, which should shift nothing, yet its vacuum step lies 0.26 ± 0.05 V from that of the stack with no layer, for an unknown cause. So the zero of these shifts is unsure by about that much, and those from the blank were mostly more negative than the measured ones. This layer's mean shift is negative from the blank and positive from the stack with no layer, so the calculation doesn't show which way it moves a threshold.", "threshold_shift_of_all_cells_V": {"mean": -0.09, "standard_error": 0.071, "cells": 122, "mean_from_the_stack_with_no_layer": 0.162}, "r2SCAN": {"vacuum_step_hafnia_less_silica_eV": 0.006, "slab_gap_eV": 1.155, "highest_filled_state_shares": {"O": 0.96, "Si": 0.0, "Hf": 0.04, "Sn": 0.0, "Lu": 0.0}, "lowest_empty_state_shares": {"O": 0.55, "Si": 0.06, "Hf": 0.01, "Sn": 0.38, "Lu": 0.0}, "threshold_shift_V": -1.389, "largest_force_left_eV_per_angstrom": 0.45, "dopants": {"Lu": {"effective_coordination_number": 5.18, "oxygen_bond_angstrom": 2.139, "share_of_its_oxygens_on_Si": 0.44, "share_of_its_oxygens_on_Hf": 0.67}, "Sn": {"effective_coordination_number": 4.92, "oxygen_bond_angstrom": 2.036, "share_of_its_oxygens_on_Si": 0.41, "share_of_its_oxygens_on_Hf": 0.56}}, "Si_O_Si_bridges": 41, "oxygens_on_one_Si": 14, "O_O_bonds": 0}, "structure_from_the_learned_potentials": {"cell_angstrom": [10.5, 10.5, 29.0], "elements": "O O O O O O O O Si O Si O O O Si O Si O O Si O Si O O Si Si Si O O O Si O O O Si O Si O O O Si O O O O O O O O Si Si Si Si O Si O O O O Si O O Si O Si O Si O O O Si Si Hf O O Hf Hf O O O O Hf O O O O O Hf O Hf O O O O Hf O O Hf O Hf O Hf O O O O O O Hf O O O O Hf Hf Hf O Hf O O Hf O O O Hf O Hf O O O Hf Hf O O Hf O Hf O O O Hf O Hf O Sn O O O Sn Lu O O O O Sn O Sn Lu O O O O Sn O O O Sn", "tags": "00101010110110110010100000011110010101010110100010100010111100111010101121212222121221211112112121121212221122221211212211212212212211211112121111111111111111111111111", "positions_angstrom": [[5.346, 7.885, 5.364], [6.791, 5.822, 5.764], [10.173, 0.692, 12.065], [0.037, 2.566, 6.58], [6.303, 5.924, 15.142], [3.437, 4.273, 7.999], [7.73, 3.643, 11.987], [1.665, 0.792, 5.612], [3.832, 9.025, 11.023], [6.534, 1.21, 10.148], [1.586, 2.216, 6.374], [7.182, 4.793, 9.708], [0.543, 9.853, 9.917], [2.336, 8.826, 7.11], [7.843, 0.722, 9.37], [2.374, 3.165, 10.34], [7.77, 0.373, 6.212], [4.191, 5.452, 5.74], [8.84, 4.208, 14.388], [1.474, 7.513, 7.586], [4.663, 2.416, 11.574], [8.383, 5.905, 6.034], [7.542, 0.557, 7.808], [5.347, 9.317, 7.56], [9.937, 8.491, 5.824], [5.214, 8.133, 8.675], [2.143, 9.734, 5.749], [0.232, 5.398, 12.308], [6.496, 8.15, 9.644], [3.923, 8.233, 9.602], [9.864, 0.241, 10.564], [5.153, 6.782, 7.759], [8.458, 3.424, 7.899], [5.815, 5.506, 12.023], [2.932, 2.97, 8.814], [4.119, 0.077, 10.604], [5.375, 6.476, 6.162], [9.222, 9.696, 13.898], [8.534, 5.994, 7.659], [2.28, 8.708, 11.429], [9.028, 3.075, 6.401], [8.461, 0.28, 16.146], [9.787, 5.138, 9.756], [8.937, 9.77, 5.913], [10.318, 7.592, 11.004], [9.098, 7.178, 5.287], [3.725, 9.862, 5.308], [1.899, 6.135, 6.807], [9.299, 1.483, 9.631], [8.52, 4.809, 8.769], [7.161, 5.004, 11.322], [2.922, 4.879, 6.568], [5.168, 9.394, 5.932], [10.449, 7.977, 7.278], [9.515, 0.729, 13.573], [0.84, 8.941, 5.045], [8.409, 9.938, 10.303], [3.286, 4.264, 12.723], [2.36, 1.786, 12.652], [3.135, 2.965, 11.826], [6.382, 10.398, 5.498], [2.355, 1.893, 7.76], [1.082, 8.378, 10.387], [4.384, 2.206, 9.035], [7.354, 1.263, 16.746], [8.192, 1.866, 5.704], [4.945, 1.435, 10.314], [2.261, 3.598, 5.776], [1.55, 7.394, 9.179], [8.988, 4.465, 5.549], [9.871, 6.025, 11.145], [7.807, 3.243, 13.557], [3.862, 2.345, 23.53], [4.037, 4.116, 15.475], [2.573, 4.098, 23.9], [8.039, 5.346, 19.868], [1.197, 4.097, 22.43], [0.075, 9.347, 22.134], [7.854, 5.84, 21.94], [7.849, 9.342, 21.939], [1.284, 4.18, 20.244], [3.859, 9.345, 23.531], [9.453, 6.575, 19.351], [5.328, 5.846, 22.132], [5.013, 7.595, 23.951], [7.488, 1.125, 18.369], [2.601, 9.345, 21.948], [5.458, 7.103, 18.619], [1.346, 7.646, 20.256], [7.241, 4.624, 16.38], [6.361, 3.495, 14.272], [7.819, 7.594, 23.892], [7.978, 2.7, 16.314], [3.794, 6.443, 14.305], [1.196, 7.598, 22.432], [9.181, 5.044, 16.872], [2.568, 0.595, 23.902], [4.371, 10.398, 17.414], [0.3, 8.788, 17.452], [3.865, 5.845, 23.528], [9.449, 9.688, 19.574], [6.448, 4.097, 22.425], [3.066, 1.479, 16.137], [10.26, 7.598, 23.955], [5.015, 4.096, 23.953], [2.571, 7.598, 23.904], [6.389, 4.084, 20.326], [4.019, 6.486, 19.673], [9.108, 9.345, 23.523], [2.605, 5.849, 21.947], [0.077, 2.347, 22.134], [5.324, 9.347, 22.135], [2.566, 9.689, 18.051], [9.109, 2.346, 23.524], [6.198, 2.256, 19.496], [0.899, 9.418, 19.384], [5.011, 0.596, 23.955], [4.131, 2.986, 17.107], [7.818, 0.598, 23.888], [10.258, 0.596, 23.952], [1.896, 8.783, 16.19], [4.438, 1.611, 18.691], [7.82, 4.098, 23.901], [1.498, 7.045, 15.357], [6.441, 0.597, 22.423], [7.851, 2.354, 21.94], [7.561, 9.44, 19.498], [0.08, 5.848, 22.139], [10.262, 4.095, 23.954], [1.028, 0.747, 20.252], [1.194, 0.597, 22.43], [9.109, 5.844, 23.526], [1.173, 4.373, 15.388], [6.934, 5.768, 18.128], [6.443, 7.597, 22.422], [6.796, 7.591, 20.173], [2.646, 5.54, 16.18], [8.081, 8.319, 17.548], [5.794, 1.001, 16.368], [2.603, 2.343, 21.948], [9.781, 6.969, 17.484], [5.325, 2.347, 22.134], [0.19, 2.583, 19.702], [5.588, 9.14, 18.328], [2.044, 1.246, 14.474], [5.992, 3.462, 17.655], [8.987, 3.624, 19.652], [4.885, 8.586, 12.143], [6.944, 8.415, 11.634], [10.436, 5.76, 14.31], [1.504, 9.908, 14.697], [4.307, 6.832, 16.93], [1.359, 6.283, 17.789], [8.282, 6.185, 11.615], [2.175, 5.863, 19.599], [0.465, 2.322, 17.855], [5.092, 7.623, 15.193], [10.105, 3.114, 16.167], [0.066, 1.65, 14.514], [3.045, 4.378, 17.914], [9.294, 7.241, 15.394], [8.195, 1.672, 13.564], [8.293, 8.935, 15.527], [6.454, 0.463, 20.384], [6.53, 8.803, 14.687], [3.92, 9.195, 15.813], [4.917, 4.85, 13.725]]}, "structure_after_r2SCAN": {"cell_angstrom": [10.5, 10.5, 29.0], "elements": "O O O O O O O O Si O Si O O O Si O Si O O Si O Si O O Si Si Si O O O Si O O O Si O Si O O O Si O O O O O O O O Si Si Si Si O Si O O O O Si O O Si O Si O Si O O O Si Si Hf O O Hf Hf O O O O Hf O O O O O Hf O Hf O O O O Hf O O Hf O Hf O Hf O O O O O O Hf O O O O Hf Hf Hf O Hf O O Hf O O O Hf O Hf O O O Hf Hf O O Hf O Hf O O O Hf O Hf O Sn O O O Sn Lu O O O O Sn O Sn Lu O O O O Sn O O O Sn", "tags": "00101010110110110010100000011110010101010110100010100010111100111010101121212222121221211112112121121212221122221211212211212212212211211112121111111111111111111111111", "positions_angstrom": [[5.346, 7.885, 5.364], [6.791, 5.822, 5.764], [9.988, 0.327, 12.155], [0.037, 2.566, 6.58], [5.876, 5.67, 14.965], [3.437, 4.273, 7.999], [7.545, 3.688, 11.754], [1.665, 0.792, 5.612], [3.778, 9.104, 10.886], [6.407, 1.052, 10.165], [1.586, 2.216, 6.374], [7.109, 4.909, 9.582], [0.469, 9.82, 9.896], [2.336, 8.826, 7.11], [7.735, 0.628, 9.388], [2.243, 2.97, 10.288], [7.77, 0.373, 6.212], [4.191, 5.452, 5.74], [8.636, 3.797, 14.091], [1.474, 7.513, 7.586], [4.466, 2.2, 11.62], [8.383, 5.905, 6.034], [7.542, 0.557, 7.808], [5.347, 9.317, 7.56], [9.937, 8.491, 5.824], [5.214, 8.133, 8.675], [2.143, 9.734, 5.749], [0.004, 5.353, 12.184], [6.466, 8.109, 9.734], [3.906, 8.171, 9.576], [9.747, 0.08, 10.607], [5.153, 6.782, 7.759], [8.458, 3.424, 7.899], [5.545, 5.413, 11.84], [2.932, 2.97, 8.814], [3.874, 0.105, 10.291], [5.375, 6.476, 6.162], [8.31, 9.268, 13.08], [8.534, 5.994, 7.659], [2.279, 8.706, 11.4], [9.028, 3.075, 6.401], [8.125, -0.179, 15.251], [9.699, 5.207, 9.784], [8.937, 9.77, 5.913], [10.237, 7.654, 11.017], [9.098, 7.178, 5.287], [3.725, 9.862, 5.308], [1.899, 6.135, 6.807], [9.172, 1.36, 9.75], [8.52, 4.809, 8.769], [6.942, 5.073, 11.177], [2.922, 4.879, 6.568], [5.168, 9.394, 5.932], [10.449, 7.977, 7.278], [8.94, 0.357, 13.459], [0.84, 8.941, 5.045], [8.256, 9.79, 10.327], [2.922, 3.92, 12.716], [2.09, 1.413, 12.526], [2.878, 2.636, 11.797], [6.382, 10.398, 5.498], [2.355, 1.893, 7.76], [1.05, 8.369, 10.39], [4.43, 2.323, 9.045], [7.101, 0.71, 16.272], [8.192, 1.866, 5.704], [4.834, 1.396, 10.264], [2.261, 3.598, 5.776], [1.506, 7.388, 9.188], [8.988, 4.465, 5.549], [9.683, 6.138, 11.12], [7.53, 3.018, 13.226], [3.098, 1.783, 23.128], [3.818, 3.901, 15.404], [1.809, 3.536, 23.498], [7.237, 4.912, 19.498], [0.432, 3.535, 22.029], [-0.69, 8.786, 21.732], [7.09, 5.278, 21.538], [7.085, 8.78, 21.537], [0.477, 3.629, 19.857], [3.095, 8.783, 23.129], [8.796, 5.943, 19.009], [4.563, 5.284, 21.731], [4.249, 7.033, 23.55], [7.363, 0.429, 17.86], [1.836, 8.784, 21.546], [4.771, 6.665, 18.253], [0.654, 7.046, 19.867], [6.716, 4.158, 16.057], [6.094, 3.302, 13.979], [7.054, 7.032, 23.49], [7.617, 2.198, 15.886], [3.529, 6.298, 13.646], [0.432, 7.036, 22.03], [8.616, 4.692, 16.531], [1.804, 0.034, 23.5], [4.037, 10.003, 17.114], [-0.022, 8.233, 17.139], [3.1, 5.283, 23.126], [8.954, 8.848, 19.148], [5.684, 3.535, 22.024], [2.756, 1.14, 15.867], [9.495, 7.036, 23.554], [4.251, 3.534, 23.551], [1.806, 7.036, 23.502], [5.678, 3.563, 19.923], [3.293, 6.191, 19.314], [8.343, 8.783, 23.121], [1.84, 5.287, 21.545], [-0.687, 1.786, 21.732], [4.559, 8.786, 21.734], [2.224, 9.213, 17.731], [8.345, 1.785, 23.122], [6.225, 1.802, 19.13], [0.453, 8.866, 19.059], [4.246, 0.035, 23.553], [3.738, 2.591, 16.972], [7.053, 0.036, 23.486], [9.493, 0.034, 23.55], [1.598, 8.316, 15.915], [4.237, 1.121, 18.303], [7.056, 3.537, 23.499], [1.239, 6.56, 15.095], [5.676, 0.035, 22.021], [7.087, 1.792, 21.538], [7.038, 8.863, 19.213], [-0.684, 5.286, 21.737], [9.498, 3.533, 23.552], [0.268, 0.21, 19.864], [0.43, 0.035, 22.028], [8.345, 5.282, 23.124], [0.881, 3.844, 15.139], [6.192, 5.303, 17.744], [5.679, 7.035, 22.02], [6.192, 6.968, 19.773], [2.183, 5.056, 16.076], [7.56, 7.836, 17.018], [5.595, 0.256, 15.946], [1.838, 1.781, 21.546], [9.278, 6.542, 17.251], [4.56, 1.786, 21.733], [-0.557, 2.005, 19.353], [5.158, 8.646, 18.006], [1.544, 0.886, 14.312], [5.702, 2.862, 17.284], [8.077, 2.954, 19.165], [4.993, 8.96, 11.943], [6.927, 8.482, 11.699], [10.162, 5.36, 14.139], [1.04, 9.524, 14.516], [3.638, 6.611, 16.515], [0.745, 5.619, 17.504], [8.019, 6.402, 11.547], [1.56, 5.274, 19.35], [-0.056, 1.817, 17.557], [4.65, 7.333, 14.8], [9.684, 2.813, 15.946], [-0.448, 1.225, 14.415], [2.641, 3.952, 17.834], [9.088, 6.932, 15.009], [7.776, 1.426, 13.067], [7.809, 8.359, 15.089], [6.047, -0.025, 19.947], [6.282, 8.065, 13.88], [3.596, 8.929, 15.363], [4.593, 4.627, 13.5]]}, "run_times": ["melt and quench of 2 cells with the learned potential PET-MAD, 64 runs (167 atoms): 2,305 to 6,877 s each on 4 vCPUs (AMD EPYC, Intel Xeon).", "r²SCAN relaxation, 128 runs (167 atoms): 154 to 1,148 s each on 16 vCPUs (AMD EPYC, Intel Xeon).", "HSE06 single point, 4 runs (167 atoms): 559 to 958 s each on 16 vCPUs (AMD EPYC, Intel Xeon)."]}